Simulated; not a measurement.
{"property": "XPS core-level shifts at a defect", "host": "4H-SiC", "formula": "SiC", "space_group": "P6_3mc", "defect": "B on a site of Si next to an interstitial F", "symbol": "B_Si–F_i(0)", "charge": 0, "series": ["Core-level shifts of B in 4H-SiC", "Core-level shifts of F in 4H-SiC", "Core-level shifts of the host's atoms around a guest on a site of Si next to an interstitial F in 4H-SiC"], "method": "Every value is calculated by DFT, and not measured, in the plane-wave PAW program VASP 6.6.1. The cell has 160 sites, on a lattice from r²SCAN in our DFT code, with one mean-value k-point, a cutoff of 410 eV and the PAW files B_GW, C, F and Si_GW. The start is the lowest state of this charge in an earlier search of many sites, shapes and spins, in r²SCAN and HSE06. Its relaxation is in the meta-GGA r²SCAN, as a closed shell. That state's bonds, charges and core levels are used to choose at most three atoms, within 5.5 Å of the defect. On that structure, r²SCAN, the screened hybrid HSE06 and the GGA PBEsol give each one's binding energy as the difference of two total energies (ΔSCF), without and with a whole core hole. Its electron leaves the cell, the valence electrons relax, and the atoms and the other core electrons are held. The hole has no spin, and there is no spin–orbit coupling. Such an energy holds a constant of the PAW file, so only its shift is given, from a reference in the same supercell. Our own code aligns each cell with the perfect one by its far atoms' core levels, and takes out the potential of a charged defect's images, as Kumagai and Oba's point charges (Phys. Rev. B 89, 195205) in the crystal's calculated static permittivity. Bader charges are from critic2, with the smooth valence density summed in the whole density's basins, so they can differ from all-electron ones. The warm-ups start from neutral atoms' density, which in a charged cell draws a harmless warning from VASP's mixer (BRMIX).", "definitions": "A positive shift is to a higher binding energy. It's that between two peaks of one sample, with one Fermi level, in the limit of few defects. A defect that moves the Fermi level also moves all the peaks together, which isn't counted. A charged defect's own potential is counted, with no screening by free carriers or by a nearby defect of the other sign. The initial-state part is from the Kohn–Sham core level in the ground state, and the screening part is the rest, which is negative where the electrons screen the hole better than at the reference. The final state is the one that an SCF with a closed shell reached, and there are no satellites, widths or intensities. Few atoms lie beside a dilute defect, so a shift doesn't show that its peak could be seen. A small v is a vacancy.", "lab_check": "This method missed its lab check, whose mark was a mean miss of 25%. On 36 shifts of a host's atom with one or two known bonds changed, r²SCAN's mean miss was 0.63 eV, or 56% of the measured shifts' mean size (59% in HSE06 and 52% in PBEsol). Of the 34 that were measured at 0.3 eV or more, it gave 33 the right sign and 1 almost no shift, but it gave the smaller shift of Si–H in silicon the wrong sign. All are lines of O, C, Si, Ge or As, so no metal's line was checked, and none was measured at a lone defect in a bulk crystal. They are of the same bond at a surface, at an interface or in a film, where its strain, screening and charge differ. Our shift was too large in 13 of the 14 where our defect was charged (mostly O–H), and too small in 15 of the 22 where it was neutral. On 6 shifts between two forms of a guest, mostly in heavily doped or implanted samples, r²SCAN's mean miss was 2.55 eV (89%), with every sign right. Most of that miss is from two shifts in SiO₂ between forms of opposite charge, which it made about 2.5 times too large.", "known_error": "In our tests in r²SCAN, a cell about twice as large moved 35 shifts at 16 charged defects by a mean 0.02 eV (1.5% of their mean size) and at most 0.08, and 12 shifts at 6 neutral ones by a mean 0.04 eV (6%) and at most 0.15, at a deep defect in silicon. A cutoff of 600 eV with harder PAW files for the light elements moved 20 shifts by a mean 0.01 eV (0.7%). Like atoms' core levels in the perfect cells differ by up to 0.04 eV, and mostly by under 0.01, so a shift of under 0.1 eV means little. Searching 61 defects again, with three times the random moves, found a lower state at 7 of their 183 stable charges (4%).", "notes": ["In our test on one pair of gas molecules, the frozen core of this PAW file for B made the B 1s shift 7% larger than all-electron ΔSCF's in PySCF."], "lines": [{"line": "B 1s", "atom": "B1", "which": "the defect's own B", "neighbours_in_r²SCAN": "1 F at 1.52 Å and 3 C at 1.67 to 1.72 Å", "Bader_charge_in_r²SCAN_e": 1.87, "against": "the line of B_Si(-1) in the same crystal", "shift_eV": {"r²SCAN": 1.55, "HSE06": 1.56, "PBEsol": 1.48}, "agreement_between_methods": "The three methods agree on the sign. They span 0.08 eV, or 5% of their mean size.", "parts_in_r²SCAN_eV": {"initial_state": 1.18, "screening": 0.37}, "alignment_and_images_included_in_r²SCAN_eV": 0.39, "reference_sites_in_r²SCAN": [{"neighbours": "4 C at 1.77 to 1.78 Å", "Bader_charge_e": 1.7}]}, {"line": "F 1s", "atom": "F2", "which": "the defect's own F", "neighbours_in_r²SCAN": "1 C at 1.49 Å and 1 B at 1.52 Å", "Bader_charge_in_r²SCAN_e": -0.77, "against": "the line of F_C(+1) in the same crystal", "shift_eV": {"r²SCAN": -0.42, "HSE06": -0.34, "PBEsol": -0.25}, "agreement_between_methods": "The three methods agree on the sign. They span 0.17 eV, or 50% of their mean size.", "parts_in_r²SCAN_eV": {"initial_state": -0.29, "screening": -0.13}, "alignment_and_images_included_in_r²SCAN_eV": -0.36, "reference_sites_in_r²SCAN": [{"neighbours": "2 Si at 1.79 to 1.80 Å", "Bader_charge_e": -0.99}]}, {"line": "C 1s", "atom": "C3", "which": "the C whose bonds the defect changes most, or one of several such, which is on or near a site of its own, 1.5 Å from the nearest part of the defect", "neighbours_in_r²SCAN": "1 F at 1.49 Å and 3 Si at 1.86 to 1.89 Å", "Bader_charge_in_r²SCAN_e": -1.52, "against": "the line of C on the same kind of site in the perfect crystal", "shift_eV": {"r²SCAN": 2.05, "HSE06": 2.2, "PBEsol": 1.92}, "shift_from_the_mean_line_of_all_its_sites_eV": {"r²SCAN": 2.03, "HSE06": 2.17, "PBEsol": 1.89}, "agreement_between_methods": "The three methods agree on the sign. They span 0.28 eV, or 14% of their mean size.", "parts_in_r²SCAN_eV": {"initial_state": 1.86, "screening": 0.19}, "alignment_and_images_included_in_r²SCAN_eV": -0.02, "reference_sites_in_r²SCAN": [{"is_this_atom's": true, "share": 0.5, "neighbours": "4 Si at 1.88 to 1.90 Å", "Bader_charge_e": -2.73, "shift_from_the_mean_eV": -0.03}, {"share": 0.5, "neighbours": "4 Si at 1.89 Å", "Bader_charge_e": -2.73, "shift_from_the_mean_eV": 0.03}]}], "structure_in_r²SCAN": {"shape": "One B lies 0.51 Å from a 4-fold site of Si, with 1 F at 1.52 Å and 3 C at 1.67 to 1.72 Å. One F lies between the sites, with 1 C at 1.49 Å and 1 B at 1.52 Å. Those two atoms are 1.52 Å apart. The site of Si that holds B is of kind 2 of 2, which has 4 C at 1.89 to 1.90 Å in the perfect crystal.", "largest_force_eV_per_Å": 0.02, "triplet_above_the_closed_shell_at_this_structure_and_k_point_eV": 2.97, "nearest_and_most_shifted_atoms": {"columns": "atom, x, y and z (Å from the defect's middle), Bader charge (e), and initial-state shift (eV; B 1s, C 1s, F 1s and Si 2p) from its own site in the perfect crystal, or for one of the defect's own atoms from its reference", "rows": ["B1 0.113 -0.148 -0.737 +1.87 +1.18", "F2 -0.113 0.148 0.738 -0.77 -0.29", "C3 0.136 -0.166 2.170 -1.52 +1.86", "C4 0.117 -1.810 -0.907 -2.61 -0.04", "C5 1.567 0.674 -0.941 -2.61 -0.17", "C6 -1.360 0.696 -1.013 -2.55 -0.31", "Si7 -1.484 0.764 2.470 +2.76 +0.07", "Si8 1.734 0.764 2.430 +2.75 -0.02", "Si9 0.113 -1.924 -2.786 +2.74 -0.12", "Si10 1.656 0.735 -2.800 +2.75 -0.20", "Si11 0.122 -2.013 2.394 +2.76 -0.01", "Si12 -1.438 0.742 -2.840 +2.76 -0.36", "Si13 -1.404 2.450 -0.260 +2.69 +0.01", "C14 -1.418 2.471 1.675 -2.70 +0.17", "Si15 -2.894 -0.145 -0.265 +2.69 +0.00", "C16 -2.921 -0.145 1.668 -2.71 +0.18", "C17 1.650 2.479 1.674 -2.71 +0.17"]}, "references": {"B_Si(-1)": "One B lies on a 4-fold site of Si, with 4 C at 1.77 to 1.78 Å. The site of Si that holds B is of kind 2 of 2, which has 4 C at 1.89 to 1.90 Å in the perfect crystal.", "F_C(+1)": "One F lies 0.86 Å from a 4-fold site of C, with 2 Si at 1.79 to 1.80 Å. The site of C that holds F is of kind 2 of 2, which has 4 Si at 1.89 Å in the perfect crystal."}, "primitive_cell_Å": ["3.0779 0.0000 0.0000", "-1.5390 2.6655 0.0000", "0.0000 0.0000 10.0772"], "supercell_matrix": [[0, 4, 0], [2, -1, -1], [-5, -2, 0]], "nearest_image_Å": 12.3}, "run_times": ["r²SCAN relaxation in VASP, with core levels and a triplet's single point, 3 runs (160 to 161 atoms): 277 to 780 s each on 16 vCPUs (AMD EPYC).", "r²SCAN relaxation of the perfect cell in VASP, with core levels and Bader charges (160 atoms): 369 s on 16 vCPUs (AMD EPYC).", "r²SCAN single point in VASP, and its Bader charges in critic2, 4 runs (160 to 161 atoms): 149 to 231 s each on 16 vCPUs (AMD EPYC).", "r²SCAN single points without a core hole and with each, in VASP, from a semilocal warm-up, 4 runs (160 to 161 atoms): 423 to 752 s each on 16 vCPUs (AMD EPYC, Intel Xeon).", "HSE06 single point without a core hole, in VASP, from a semilocal warm-up, 4 runs (160 to 161 atoms): 336 to 651 s each on 16 vCPUs (AMD EPYC, Intel Xeon).", "HSE06 single point with a core hole, in VASP, from a semilocal warm-up, 7 runs (160 to 161 atoms): 438 to 755 s each on 16 vCPUs (AMD EPYC).", "PBEsol single points without a core hole and with each, in VASP, from a semilocal warm-up, 4 runs (160 to 161 atoms): 192 to 426 s each on 16 vCPUs (AMD EPYC).", "PBEsol single point without a core hole, in VASP, from a semilocal warm-up (160 atoms): 72 s on 16 vCPUs (AMD EPYC)."]}